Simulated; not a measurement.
{"material": "amorphous Al₂Zr₂O₇ on monolayer WS₂", "family": "amorphous insulators on monolayer channels", "design": {"channel": "WS2", "host": "Al", "guest": "Zr", "share": 0.5, "nitrogen": 0}, "what": "one periodic stack of amorphous Al₂Zr₂O₇ and monolayer WS₂, with two interfaces", "formula": "Al22W12Zr22H8O81S24", "method": "A stack is periodic, with one perfect trigonal prismatic sheet of 12 formula units between the two faces of a film of the insulator. The film was melted and quenched alone by the learned potential PET-MAD, with every mass set to 25 u, and four hydrogens on each face, which extra anions balance (two H₂O in an oxide). Restraints kept it within 21 Å, the anions apart, and each hydrogen on an anion near its face. That potential, with D3's dispersion, laid the sheet on the film and set the stack's height. Then r²SCAN+rVV10 relaxed its atoms for up to about eight steps at Γ, and r²SCAN at one other k-point lined up the sheet and the film's middle by the potentials at their atoms. The insulator's edges are medians over 6 cells of the glass alone, which PET-MAD quenched and r²SCAN relaxed. They are from PBE0 with 1/ε∞ of exact exchange, in one snapshot of PET-MAD's zero-point and 300 K vibrations. The sheet is cut from the 2H crystal, as r²SCAN+rVV10 relaxes that. Its edges are the free sheet's in HSE06, each moved as spin–orbit coupling moves r²SCAN's. The code is our DFT code, but for the crystal, the spin–orbit shifts and the glass's ε∞, which are VASP's.", "check_against_measurements": {"summary": "This method failed its check, against 20 barriers for holes by photoemission on MoS₂ and WS₂ of one or more layers. A change of insulator was 1.31 eV off (root mean square), where 0.5 was allowed and predicting no change gives 1.28. The values were 1.0 eV off, and the worst, one each of TiO₂ and ZnO, 2.5 eV. Three changes of channel on silica were 0.95 eV off, against 0.57. Six conduction edges by internal photoemission were from 0.4 eV too low to 1.4 eV too high. These figures are from before hydrogen was tethered to the anions in the melt. The channel's gap, which the barrier for electrons subtracts, is unchecked, as are the density, the permittivity and the bonds.", "properties": {}}, "caveats": ["The barriers rest on the dipoles of the film's faces, which the potential and the assumed amount of hydrogen set, and the standard errors leave that out. The potential feels no long-range field, and nothing keeps a film unpolarised. So a stack's barriers are for the film's middle, between faces whose own can differ by 2 eV. An insulator that is grown on a sheet may meet it quite differently, and its screening of the sheet's gap isn't included.", "A stack has a gap if r²SCAN gives it over 0.3 eV at its one k-point. The others are averaged in, and the mean is unsound if they are the majority.", "By our own rule, a cell is partly crystallised if its cations' strongest Bragg peak is over half a perfect crystal's. Glassy ones have 0.15 to 0.4 of it, and some lie between.", "The hybrid's gaps of these glasses can miss those of real films by about 2 eV either way. Silica's is 9.9 eV against a measured 8.9 (Afanas'ev and Stesmans, 2000).", "The quick quench leaves defects in some films, such as molecules of water, or silicon with under four anions."], "against_photoemission": "This very pair wasn't compared. In the check's Al₂O₃ on monolayer WS₂, the barrier for holes is 0.32 eV above one group's measured value. In the check's ZrO₂ on monolayer WS₂, the barrier for holes is 0.57 eV below one group's measured value. This design may miss by another amount.", "this_stack": {"electron_barrier_ev": 2.165, "hole_barrier_ev": 2.083, "r2scan_gap_at_one_k_point_ev": 2.402}, "mean_of_all_stacks": {"electron_barrier_ev": 1.801, "hole_barrier_ev": 2.442, "percent_with_a_gap": 100.0}, "partly_crystallised": false, "strongest_bragg_peak_of_the_cations": 0.301, "closest_pair_across_without_hydrogen": {"atoms": "S–O", "angstrom": 2.81}, "hydrogens_on_no_anion": 0, "oxygens_with_two_or_more_hydrogens": 1, "quench_ps": 14.4, "structure_from_learned_potential": {"lattice_angstrom": [[10.97, 0.0, 0.0], [-5.485, 9.5, 0.0], [0.0, 0.0, 24.785]], "sites_fractional": [["W", 0.1877, 0.6831, 0.0608], ["S", 0.8536, 0.3487, 0.998], ["S", 0.8544, 0.348, 0.1232], ["W", 0.3542, 0.0149, 0.0604], ["S", 0.0209, 0.6811, 0.9974], ["S", 0.0221, 0.6837, 0.1239], ["W", 0.1883, 0.1818, 0.0599], ["S", 0.853, 0.8472, 0.9977], ["S", 0.8563, 0.8504, 0.1237], ["W", 0.3553, 0.5153, 0.0613], ["S", 0.021, 0.1817, 0.997], ["S", 0.0218, 0.1809, 0.1225], ["W", 0.521, 0.8481, 0.0614], ["S", 0.1881, 0.5157, 0.9985], ["S", 0.1862, 0.5152, 0.1229], ["W", 0.5215, 0.348, 0.0613], ["S", 0.1885, 0.0156, 0.9968], ["S", 0.1877, 0.0157, 0.1231], ["W", 0.6884, 0.6826, 0.062], ["S", 0.3571, 0.3508, 0.9978], ["S", 0.3539, 0.3475, 0.1237], ["W", 0.8543, 0.0149, 0.0603], ["S", 0.5225, 0.6821, 0.9988], ["S", 0.5207, 0.6818, 0.1245], ["W", 0.6869, 0.1807, 0.0608], ["S", 0.3554, 0.848, 0.9977], ["S", 0.3539, 0.8486, 0.1238], ["W", 0.8557, 0.5163, 0.0614], ["S", 0.5218, 0.1828, 0.9979], ["S", 0.5205, 0.1806, 0.124], ["W", 0.0215, 0.8487, 0.0601], ["S", 0.6893, 0.5166, 0.0], ["S", 0.688, 0.515, 0.1248], ["W", 0.0206, 0.3473, 0.0603], ["S", 0.6866, 0.0142, 0.9978], ["S", 0.6883, 0.0149, 0.1238], ["O", 0.9965, 0.7249, 0.8498], ["O", 0.5648, 0.0417, 0.5261], ["O", 0.3388, 0.0282, 0.6349], ["O", 0.6162, 0.8212, 0.5338], ["O", 0.555, 0.2889, 0.4253], ["Zr", 0.3328, 0.7977, 0.4004], ["Zr", 0.6249, 0.8689, 0.2905], ["Zr", 0.8997, 0.237, 0.4808], ["Al", 0.762, 0.6871, 0.3858], ["Zr", 0.6744, 0.9968, 0.6963], ["Zr", 0.4066, 0.5447, 0.3628], ["O", 0.0895, 0.0131, 0.4772], ["O", 0.3973, 0.2884, 0.6455], ["Al", 0.9743, 0.5932, 0.4476], ["O", 0.1018, 0.9602, 0.3678], ["O", 0.4642, 0.9129, 0.7098], ["Zr", 0.7799, 0.5696, 0.8422], ["O", 0.9198, 0.5962, 0.6173], ["O", 0.896, 0.4844, 0.2405], ["O", 0.3501, 0.4873, 0.5594], ["O", 0.1749, 0.5673, 0.5495], ["Zr", 0.8481, 0.5037, 0.3202], ["O", 0.1013, 0.8625, 0.2685], ["Al", 0.6714, 0.2056, 0.5641], ["Zr", 0.2595, 0.1494, 0.786], ["Zr", 0.5242, 0.1845, 0.671], ["Zr", 0.2798, 0.5332, 0.4889], ["Zr", 0.9281, 0.8957, 0.2985], ["Al", 0.7591, 0.3575, 0.7428], ["O", 0.688, 0.1844, 0.7225], ["O", 0.7494, 0.8344, 0.353], ["O", 0.1773, 0.2123, 0.7272], ["O", 0.2444, 0.5725, 0.404], ["Zr", 0.4573, 0.4627, 0.8613], ["O", 0.0065, 0.1352, 0.5514], ["Al", 0.1543, 0.1823, 0.5109], ["Al", 0.1571, 0.9359, 0.4311], ["O", 0.4505, 0.74, 0.3407], ["O", 0.8314, 0.0264, 0.4714], ["Al", 0.2248, 0.9891, 0.3169], ["O", 0.8459, 0.2341, 0.5608], ["O", 0.719, 0.2918, 0.4964], ["Zr", 0.5003, 0.4214, 0.5714], ["O", 0.593, 0.5385, 0.3759], ["O", 0.9238, 0.349, 0.3315], ["O", 0.3403, 0.5071, 0.6662], ["O", 0.3519, 0.5471, 0.889], ["O", 0.9, 0.2205, 0.2295], ["O", 0.6206, 0.0827, 0.6238], ["Al", 0.7126, 0.74, 0.7647], ["O", 0.405, 0.1563, 0.7399], ["O", 0.0676, 0.6027, 0.3301], ["O", 0.187, 0.6321, 0.6526], ["O", 0.8573, 0.8101, 0.6655], ["O", 0.6219, 0.4561, 0.8915], ["O", 0.381, 0.8188, 0.594], ["O", 0.9037, 0.4822, 0.7065], ["Al", 0.5609, 0.9169, 0.5797], ["O", 0.6964, 0.0717, 0.2999], ["O", 0.3903, 0.3888, 0.7881], ["Al", 0.9082, 0.9251, 0.4974], ["O", 0.8516, 0.6838, 0.3235], ["O", 0.4946, 0.8085, 0.2293], ["O", 0.6705, 0.3134, 0.3255], ["O", 0.3028, 0.211, 0.5473], ["O", 0.8168, 0.5397, 0.4078], ["O", 0.3455, 0.1645, 0.3028], ["Al", 0.0801, 0.4645, 0.371], ["O", 0.7721, 0.4101, 0.8087], ["O", 0.4722, 0.6232, 0.4447], ["Zr", 0.6311, 0.8247, 0.4567], ["O", 0.3424, 0.9973, 0.4297], ["O", 0.3135, 0.2343, 0.8684], ["Zr", 0.7927, 0.6033, 0.6809], ["O", 0.8768, 0.5744, 0.5053], ["Zr", 0.4247, 0.4245, 0.7074], ["O", 0.3117, 0.3257, 0.3786], ["Al", 0.2664, 0.1299, 0.6121], ["O", 0.7985, 0.7796, 0.4497], ["O", 0.1815, 0.3559, 0.2229], ["O", 0.4428, 0.4478, 0.2937], ["O", 0.1319, 0.8007, 0.7232], ["O", 0.856, 0.6962, 0.7652], ["O", 0.9957, 0.4432, 0.4373], ["O", 0.6424, 0.6466, 0.8266], ["O", 0.7573, 0.9127, 0.7477], ["O", 0.5996, 0.2987, 0.5953], ["O", 0.637, 0.3947, 0.7053], ["O", 0.115, 0.7552, 0.4296], ["Al", 0.2511, 0.7551, 0.5441], ["O", 0.1271, 0.8049, 0.549], ["Al", 0.2409, 0.5207, 0.6132], ["Al", 0.9572, 0.207, 0.6052], ["O", 0.1815, 0.4288, 0.3208], ["O", 0.0581, 0.0998, 0.2864], ["Zr", 0.2364, 0.2843, 0.2882], ["O", 0.0987, 0.05, 0.6354], ["O", 0.1985, 0.6481, 0.2363], ["O", 0.297, 0.8755, 0.3272], ["O", 0.8714, 0.8157, 0.5557], ["O", 0.131, 0.3154, 0.4762], ["O", 0.5408, 0.9286, 0.418], ["O", 0.3318, 0.7505, 0.4827], ["Zr", 0.9975, 0.0283, 0.701], ["O", 0.6091, 0.613, 0.7175], ["Zr", 0.2849, 0.8384, 0.6719], ["Al", 0.1676, 0.7468, 0.283], ["Al", 0.0591, 0.8228, 0.7829], ["O", 0.6508, 0.8677, 0.6308], ["O", 0.886, 0.1128, 0.6658], ["Zr", 0.5544, 0.1103, 0.4517], ["Zr", 0.0797, 0.444, 0.2513], ["O", 0.7869, 0.88, 0.2477], ["O", 0.6563, 0.5922, 0.6132], ["Al", 0.7036, 0.4359, 0.4686], ["Al", 0.7407, 0.7815, 0.6076], ["Al", 0.7521, 0.2087, 0.3441], ["O", 0.0561, 0.3825, 0.6275], ["Zr", 0.4898, 0.3252, 0.3541], ["O", 0.0476, 0.9774, 0.7757], ["O", 0.7517, 0.1808, 0.4134], ["Al", 0.0074, 0.5116, 0.6495], ["O", 0.5871, 0.4698, 0.5031], ["Al", 0.9475, 0.6996, 0.558], ["O", 0.233, 0.9465, 0.8186], ["H", 0.8356, 0.4488, 0.2093], ["H", 0.3933, 0.7468, 0.2274], ["H", 0.8147, 0.1637, 0.2522], ["H", 0.9421, 0.161, 0.2266], ["H", 0.3129, 0.9367, 0.8095], ["H", 0.3047, 0.1766, 0.8991], ["H", 0.3045, 0.5724, 0.9154], ["H", 0.0663, 0.7645, 0.8778]]}, "structure_after_r2scan": {"lattice_angstrom": [[10.97, 0.0, 0.0], [-5.485, 9.5, 0.0], [0.0, 0.0, 24.785]], "sites_fractional": [["W", 0.2644, 0.7349, 0.0586], ["S", 0.9316, 0.4012, 0.9952], ["S", 0.9329, 0.4006, 0.1216], ["W", 0.4318, 0.0681, 0.0576], ["S", 0.098, 0.7338, 0.9949], ["S", 0.0981, 0.7363, 0.1217], ["W", 0.2638, 0.234, 0.0571], ["S", 0.9305, 0.8997, 0.9938], ["S", 0.9312, 0.9016, 0.1211], ["W", 0.4313, 0.5681, 0.058], ["S", 0.0973, 0.2346, 0.9937], ["S", 0.0962, 0.2306, 0.1199], ["W", 0.5968, 0.8999, 0.0577], ["S", 0.2635, 0.5685, 0.9957], ["S", 0.2654, 0.5678, 0.1216], ["W", 0.5982, 0.4008, 0.0575], ["S", 0.2649, 0.0672, 0.9944], ["S", 0.2643, 0.068, 0.1208], ["W", 0.7647, 0.7346, 0.0579], ["S", 0.4312, 0.4019, 0.9944], ["S", 0.4306, 0.4002, 0.1208], ["W", 0.9301, 0.0664, 0.0568], ["S", 0.5977, 0.7337, 0.9944], ["S", 0.598, 0.7344, 0.1213], ["W", 0.7641, 0.2336, 0.0581], ["S", 0.4302, 0.9001, 0.9945], ["S", 0.4317, 0.9022, 0.1213], ["W", 0.9324, 0.5683, 0.0587], ["S", 0.5986, 0.2345, 0.9943], ["S", 0.5978, 0.2344, 0.1213], ["W", 0.0972, 0.9009, 0.0576], ["S", 0.7673, 0.5687, 0.9951], ["S", 0.7639, 0.5674, 0.1215], ["W", 0.0985, 0.4004, 0.0581], ["S", 0.7628, 0.0673, 0.9941], ["S", 0.7632, 0.0653, 0.1206], ["O", 0.9863, 0.7028, 0.8494], ["O", 0.5347, 0.0281, 0.5265], ["O", 0.3216, 0.0098, 0.6339], ["O", 0.6077, 0.8279, 0.5289], ["O", 0.5291, 0.2769, 0.4276], ["Zr", 0.3067, 0.7837, 0.4004], ["Zr", 0.596, 0.854, 0.2904], ["Zr", 0.8716, 0.2277, 0.477], ["Al", 0.7386, 0.6741, 0.3891], ["Zr", 0.6539, 0.9744, 0.6959], ["Zr", 0.3832, 0.5343, 0.3642], ["O", 0.0654, 0.9983, 0.4789], ["O", 0.3789, 0.2669, 0.6472], ["Al", 0.9498, 0.5816, 0.4484], ["O", 0.0774, 0.952, 0.3684], ["O", 0.4434, 0.902, 0.7079], ["Zr", 0.7682, 0.5494, 0.8436], ["O", 0.9018, 0.5766, 0.619], ["O", 0.8649, 0.4766, 0.2418], ["O", 0.3351, 0.4773, 0.5593], ["O", 0.1555, 0.5516, 0.5505], ["Zr", 0.8196, 0.493, 0.3219], ["O", 0.0738, 0.8536, 0.2698], ["Al", 0.6516, 0.1886, 0.5641], ["Zr", 0.2403, 0.1317, 0.7888], ["Zr", 0.5041, 0.162, 0.6719], ["Zr", 0.2608, 0.5212, 0.4896], ["Zr", 0.9044, 0.8885, 0.3023], ["Al", 0.7411, 0.3344, 0.7436], ["O", 0.6682, 0.162, 0.7225], ["O", 0.7174, 0.8216, 0.3573], ["O", 0.1549, 0.1941, 0.7314], ["O", 0.2181, 0.5566, 0.4046], ["Zr", 0.4457, 0.4447, 0.864], ["O", 0.9755, 0.0913, 0.5545], ["Al", 0.1279, 0.1649, 0.5131], ["Al", 0.1298, 0.9235, 0.4316], ["O", 0.4204, 0.7264, 0.3405], ["O", 0.8177, 0.0235, 0.4679], ["Al", 0.2006, 0.9785, 0.3178], ["O", 0.8256, 0.2126, 0.5583], ["O", 0.6977, 0.2773, 0.4965], ["Zr", 0.479, 0.4053, 0.5749], ["O", 0.5695, 0.5261, 0.3766], ["O", 0.8945, 0.3391, 0.3301], ["O", 0.3245, 0.4819, 0.6656], ["O", 0.3649, 0.5605, 0.8861], ["O", 0.8811, 0.2057, 0.2299], ["O", 0.6061, 0.0641, 0.6227], ["Al", 0.697, 0.7203, 0.7666], ["O", 0.3835, 0.1422, 0.7401], ["O", 0.0417, 0.5923, 0.3312], ["O", 0.1688, 0.6086, 0.654], ["O", 0.8394, 0.7894, 0.6696], ["O", 0.6097, 0.4365, 0.8928], ["O", 0.3622, 0.7994, 0.5938], ["O", 0.8852, 0.4576, 0.7067], ["Al", 0.5421, 0.9012, 0.5786], ["O", 0.6653, 0.0572, 0.2987], ["O", 0.3764, 0.3705, 0.7906], ["Al", 0.8861, 0.9214, 0.5051], ["O", 0.8309, 0.6773, 0.3271], ["O", 0.4655, 0.7858, 0.2292], ["O", 0.6417, 0.3023, 0.3268], ["O", 0.2774, 0.1975, 0.5502], ["O", 0.7902, 0.5266, 0.4099], ["O", 0.3168, 0.1548, 0.304], ["Al", 0.0543, 0.4541, 0.3702], ["O", 0.7567, 0.3891, 0.8092], ["O", 0.4527, 0.619, 0.4443], ["Zr", 0.6205, 0.8222, 0.4518], ["O", 0.3156, 0.9854, 0.4288], ["O", 0.2904, 0.2188, 0.8715], ["Zr", 0.7775, 0.5818, 0.684], ["O", 0.8558, 0.5588, 0.5071], ["Zr", 0.4106, 0.404, 0.7099], ["O", 0.2861, 0.3178, 0.3816], ["Al", 0.2464, 0.1108, 0.6136], ["O", 0.782, 0.7714, 0.4518], ["O", 0.1603, 0.3542, 0.2228], ["O", 0.4163, 0.4364, 0.2954], ["O", 0.1128, 0.7806, 0.7231], ["O", 0.8402, 0.6752, 0.7668], ["O", 0.9684, 0.4305, 0.4353], ["O", 0.631, 0.6272, 0.8286], ["O", 0.7357, 0.8917, 0.7488], ["O", 0.5803, 0.2799, 0.5967], ["O", 0.6195, 0.3737, 0.7067], ["O", 0.0883, 0.7434, 0.4297], ["Al", 0.2293, 0.7386, 0.5451], ["O", 0.1069, 0.7892, 0.5541], ["Al", 0.2236, 0.5004, 0.6138], ["Al", 0.9321, 0.1816, 0.6041], ["O", 0.1511, 0.4148, 0.3205], ["O", 0.0282, 0.0935, 0.2866], ["Zr", 0.2117, 0.2774, 0.2873], ["O", 0.082, 0.0292, 0.6401], ["O", 0.1651, 0.6352, 0.2354], ["O", 0.2698, 0.863, 0.3271], ["O", 0.8466, 0.7943, 0.5588], ["O", 0.1025, 0.3003, 0.4822], ["O", 0.5138, 0.9169, 0.4173], ["O", 0.3026, 0.7348, 0.4824], ["Zr", 0.9788, 0.0118, 0.7042], ["O", 0.5924, 0.5921, 0.7201], ["Zr", 0.2622, 0.818, 0.6704], ["Al", 0.1382, 0.735, 0.2832], ["Al", 0.0441, 0.8034, 0.7838], ["O", 0.6266, 0.8425, 0.6304], ["O", 0.8641, 0.0904, 0.6656], ["Zr", 0.526, 0.0954, 0.4524], ["Zr", 0.0486, 0.432, 0.2511], ["O", 0.7596, 0.8619, 0.251], ["O", 0.6383, 0.5712, 0.6169], ["Al", 0.6788, 0.4211, 0.4704], ["Al", 0.7241, 0.7603, 0.6131], ["Al", 0.7223, 0.1961, 0.3422], ["O", 0.0366, 0.3588, 0.6256], ["Zr", 0.4603, 0.3115, 0.357], ["O", 0.0284, 0.9559, 0.7779], ["O", 0.723, 0.1692, 0.4115], ["Al", 0.9888, 0.4887, 0.6494], ["O", 0.5647, 0.4549, 0.5063], ["Al", 0.9262, 0.6824, 0.5604], ["O", 0.2195, 0.9297, 0.8183], ["H", 0.8409, 0.5054, 0.2086], ["H", 0.3639, 0.7259, 0.227], ["H", 0.7877, 0.1539, 0.2474], ["H", 0.9251, 0.1494, 0.2397], ["H", 0.3003, 0.922, 0.8084], ["H", 0.2763, 0.1581, 0.9019], ["H", 0.398, 0.6534, 0.9003], ["H", 0.058, 0.7379, 0.8768]]}, "definitions": "The barrier for holes is the channel's valence edge less the insulator's, and that for electrons is the insulator's conduction edge less the channel's. By our own rule, the glass's valence edge passes over one filled level for every 20 anions, which in oxides usually puts it 0.2 to 0.7 eV under the highest, and with nitrogen can put it further. Its conduction edge passes over up to as many empty levels that are spread over fewer than ten atoms.", "run_times": ["r²SCAN and HSE06 on the channel in our DFT code, 2 runs (3 to 12 atoms): 22 to 28 s each on 16 vCPUs (AMD EPYC, Intel Xeon).", "melt, quench and vibrations of the glass with PET-MAD, 6 runs (110 atoms): 1,083 to 4,447 s each on 4 vCPUs (AMD EPYC, Intel Xeon).", "r²SCAN relaxation of the glass in our DFT code, 6 runs (110 atoms): 102 to 348 s each on 16 vCPUs (AMD EPYC, Intel Xeon).", "levels of the glass in our DFT code, once with HSE06 and twice with dielectric-dependent PBE0, 6 runs (110 atoms): 188 to 1,112 s each on 16 vCPUs (AMD EPYC, Intel Xeon).", "melt and quench of the film with PET-MAD, 16 runs (133 atoms): 1,001 to 3,455 s each on 4 vCPUs (AMD EPYC, Intel Xeon).", "relaxation of the sheet on the film with PET-MAD and D3, 16 runs (169 atoms): 273 to 948 s each on 4 vCPUs (AMD EPYC, Intel Xeon).", "r²SCAN+rVV10 relaxation of the stack in our DFT code, 16 runs (169 atoms): 58 to 124 s each on 16 vCPUs (AMD EPYC)."]}